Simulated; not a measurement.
{"formula": "Co2FeF6", "space_group": "P4_2/mnm", "property": "electric field gradients and quadrupole couplings", "method": {"name": "r²SCAN+U (U = 2.3 eV on Co and 2.5 eV on Fe)", "program": "dft", "known_error": "In our tests on 74 crystals, none a known magnet or with a U, 83 quadrupole couplings lay typically 10% from the measured ones, but small ones can be far off, and in four salts with nearly degenerate d orbitals Fe's Mössbauer splittings were mostly 1.6 to 3 times too large."}, "notes": ["The gradients are for atoms at rest. Vzz is the tensor's principal value of largest size. A coupling is the size of eQVzz/h, for the isotope's tabulated quadrupole moment Q (Stone, IAEA, INDC(NDS)-0833, 2021). A site's number counts its element's sites in the structure's order.", "The gradients are those of the magnetic state, whose order, uneven filling of the orbitals or slight distortion can give a site a gradient or an asymmetry that the structure's symmetry forbids. Where it makes a site's atoms differ, the largest is given. An NQR line leaves out the hyperfine field of that order, which would split it.", "The remaining notes are on the crystal's structure and ground state.", "In our tests on five chlorides and bromides, the gap in r²SCAN with a U was up to 1.5 eV too narrow. We have tested no fluoride, whose gap may be several eV too narrow.", "r²SCAN+U can choose the wrong magnetic order, or give one to a crystal that really has none."], "caution": "The crystal's structure or ground state is in some doubt; see the notes after the results.", "values": {"sites": {"Co": {"Vzz_1e21_V_per_m2": -9.65, "asymmetry": 0.08, "Vzz_axis": "along c", "isotope": "59Co", "quadrupole_coupling_size_MHz": 98.0, "highest_NQR_line_MHz": 21.0}, "Fe": {"Vzz_1e21_V_per_m2": 18.1, "asymmetry": 0.25}, "F1": {"Vzz_1e21_V_per_m2": -7.24, "asymmetry": 0.34}, "F2": {"Vzz_1e21_V_per_m2": -6.39, "asymmetry": 0.67}}}, "structure": {"cell": {"a": 4.693, "c": 9.689}, "sites": [["Co", "4e", 0, 0, 0.3332], ["Fe", "2a", 0, 0, 0], ["F", "4f", 0.3043, 0.3043, 0], ["F", "8j", 0.3024, 0.3024, 0.3305]], "relaxed_in": "r²SCAN+U (U = 2.3 eV on Co and 2.5 eV on Fe)", "starting_structure": "a guess, made by putting other elements into another crystal's structure, and relaxing or resizing it with learned potentials"}, "ground_state": {"method": "r²SCAN+U", "program": "dft", "energy_above_hull_meV_per_atom": 2, "magnetic_order": "antiferromagnetic"}, "notes_on_the_results": {"notes": ["By Löwdin's projections, Co's d orbitals hold 7.18 electrons, and dxy + dx²−y² − (dxz + dyz)/2 − dz² is −0.34, with z along the axis of Vzz. These counts move charge from anions to cations, so they compare only between sites with like neighbours, and to about 0.03 electron. A positive imbalance makes Vzz more positive, but uneven p orbitals, which aren't counted, often outweigh it.", "The remaining notes are on the crystal's structure and ground state.", "The electrons with a U may settle in several states, and this is the lowest that a search found in this cell."]}, "run_times": {"this_property": ["r²SCAN+U single point with electric field gradients (18 atoms, 192 k-points, spin-polarised): 22 s on 16 vCPUs (AMD EPYC).", "r²SCAN+U single point (18 atoms, 192 k-points, spin-polarised): 26 s on 16 vCPUs (AMD EPYC).", "Together these used 13 vCPU-minutes."]}}